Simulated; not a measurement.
{"formula": "Sn5Sb4Te", "space_group": "Immm", "property": "relaxed structure and formation energy", "method": {"name": "r²SCAN+rVV10", "program": "dft"}, "notes": ["A learned potential took the relaxation's first steps, and DFT finished it. No distortion of lower symmetry was looked for, except any that an order of spins or orbitals brings, so the crystal may be unstable against one.", "The values with spin–orbit coupling rest on a further run, with no atom moved. All the others leave it out.", "The hull is built from a list of measured and predicted phases of these elements, in the same method. Most of those were relaxed by a learned potential and then loosely by DFT, which in a few left the potential's cell as it was.", "The states at the Fermi level are averaged over about 0.1 eV.", "A label such as Sn1 counts that element's sites, in the structure's order.", "The formation energy is relative to grey Sn, rhombohedral Sb and trigonal Te.", "Our list of phases has no other structure of this formula, so none was compared."], "values": {"formation_energy_eV_per_atom": -0.051, "energy_above_hull_meV_per_atom": 18, "cohesive_energy_eV_per_atom": 3.15, "band_gap_eV": 0.0, "states_at_fermi_level_per_eV_per_atom": 0.38, "unenhanced_sommerfeld_coefficient_mJ_per_K2_per_mol_of_atoms": 0.91, "density_g_per_cm3": 6.94, "volume_Å3_per_atom": 28.9, "magnetic_order": "none", "formation_energy_with_spin_orbit_eV_per_atom": -0.046, "band_gap_with_spin_orbit_eV": 0.0, "states_at_fermi_level_with_spin_orbit_per_eV_per_atom": 0.39, "dimensions_of_bonding": 3, "is_polar": false, "nearest_neighbours_Å": {"Sn–Sb": 3.03, "Sn–Te": 3.06}, "neighbours": {"Sn1": "4 Sb at 3.05 Å and 2 Te at 3.06 Å", "Sn2": "6 Sb (4 at 3.06 and 2 at 3.07 Å) [octahedron]", "Sn3": "4 Sb (2 at 3.03 and 2 at 3.06 Å) and 2 Te at 3.16 Å", "Sb1": "6 Sn (2 at 3.05 and 4 at 3.06 Å) [octahedron]", "Sb2": "6 Sn (2 at 3.03, 2 at 3.06 and 2 at 3.07 Å) [octahedron]", "Te": "6 Sn (2 at 3.06 and 4 at 3.16 Å) [TeSn₆ octahedron, angles 86 to 94°]"}, "lowest_mixture_of_other_formulas": [{"formula": "SnSb", "space_group": "C2/m", "share_of_atoms": 0.8, "formation_energy_eV_per_atom": -0.014, "structure_is_by_analogy": true}, {"formula": "SnTe", "space_group": "Fm-3m", "share_of_atoms": 0.2, "formation_energy_eV_per_atom": -0.283, "structure_is_from": "the Materials Project"}], "energy_above_that_mixture_meV_per_atom": 18}, "structure": {"cell": {"a": 4.31, "b": 6.112, "c": 21.938}, "sites": [["Sn", "2a", 0, 0, 0], ["Sn", "4i", 0, 0, 0.1979], ["Sn", "4i", 0, 0, 0.3948], ["Sb", "4j", 0.5, 0, 0.0986], ["Sb", "4j", 0.5, 0, 0.2978], ["Te", "2d", 0.5, 0, 0.5]], "relaxed_in": "r²SCAN+rVV10", "before_relaxation": {"source": "a calculated one from the Alexandria database", "space_group": "Immm", "cell": {"a": 4.425, "b": 6.178, "c": 21.948}, "sites": [["Sn", "2a", 0, 0, 0], ["Sn", "4i", 0, 0, 0.1975], ["Sn", "4i", 0, 0, 0.3944], ["Sb", "4j", 0.5, 0, 0.0992], ["Sb", "4j", 0.5, 0, 0.2983], ["Te", "2d", 0.5, 0, 0.5]]}}, "notes_on_the_results": {"notes": ["The relaxed crystal is itself among the listed phases, one from Alexandria.", "No moments survive from a start with parallel spins."], "on_the_method": {"known_error": "On compounds with a large volume per atom in our tests, it missed measured formation enthalpies by 0.06 eV per atom and volumes by 1.7% on average. Its competing phases and elements may have used any of our builds. Put on one zero, their energies agreed within 0.13 meV per atom in nine of ten, but about one magnetic run in fifty ended in another state."}}, "run_times": {"relaxation_and_ground_state": ["The learned potential PET-MAD, first guess at the structure, which DFT may not use (10 atoms): 12 s on 4 vCPUs (Intel Xeon).", "r²SCAN+rVV10 single point, 2 runs (10 atoms): 11 s (120 k-points, light settings) and 19 s (36 k-points, spin-polarised) on 4 vCPUs (AMD EPYC).", "r²SCAN+rVV10 single point, 2 runs (10 atoms): 8 s (120 k-points, spin-polarised, light settings) and 9 s (336 k-points) on 16 vCPUs (AMD EPYC).", "r²SCAN+rVV10 relaxation, 2 runs (10 atoms): 13 s (200 k-points, 5 steps) and 22 s (336 k-points, 6 steps) on 16 vCPUs (AMD EPYC).", "r²SCAN+rVV10 single point with band energies (10 atoms, 160 k-points, bands at 156 k-points): 15 s on 16 vCPUs (AMD EPYC).", "r²SCAN+rVV10 single point with density of states (10 atoms, 100 k-points, 800-point k-mesh for the density of states): 15 s on 16 vCPUs (AMD EPYC).", "r²SCAN+rVV10+SOC single point with density of states (10 atoms, 100 k-points, 800-point k-mesh for the density of states): 38 s on 16 vCPUs (AMD EPYC).", "Together these used 35 vCPU-minutes."]}}